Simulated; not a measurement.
{"formula": "BiP3O9", "space_group": "P2_1/c", "property": "Seebeck coefficient against doping and temperature", "of": {"carriers": "holes"}, "method": {"name": "Boltzmann equation at a constant relaxation time, on r²SCAN's bands with spin–orbit coupling", "program": "The DFT code and BoltzTraP2 26.3.1", "known_error": "In our only tests with gaps over 1 eV in r²SCAN, on three oxides and TiCoSb, whose gaps reach 2.2 eV, it fell short of all 14 measured coefficients, typically by a third. Our checks add no k-points between the lines that a note describes, so a value can occasionally be off by several times what they show, above all where many bands cross near an edge, as in a supercell."}, "notes": ["Each mass is that of one parabolic band with as many holes and the same conductivity or Seebeck coefficient.", "The values without an axis are for grains of all orientations side by side. In so low a symmetry the axes are the conductivity's principal ones, which are found anew at each doping and temperature.", "While one sign of carrier conducts, the coefficient depends on how the relaxation time changes with energy, and not on its length. The second set of values has scattering in proportion to the density of states, which in doped crystals missed measurements by more, nearly always falling short, and sometimes had the wrong sign.", "The highest power factor is sought among the dopings of 10¹⁷ to 10²¹ per cm³ that give the coefficient the carriers' own sign, and leave the Fermi level within 0.5 eV of the gap.", "Doping only moves the Fermi level in the static crystal's bands, which is crude at 10²¹ per cm³. Phonon drag and polarons are left out, and whether the crystal can be so doped or so heated isn't calculated.", "The remaining notes are on the crystal's structure and ground state.", "With spin–orbit coupling a gap in r²SCAN is usually too narrow, so it needn't be nearer the real one than the gap without."], "caution": "The crystal's structure or ground state is in some doubt; see the notes after the results.", "values": {"net_doping_per_cm3": [1e+18, 1e+19, 1e+20, 1e+21], "seebeck_coefficient_microvolt_per_K": {"300 K": [608, 410, 218, 67], "600 K": [695, 497, 300, 117], "900 K": [738, 540, 342, 148]}, "seebeck_coefficient_with_scattering_by_density_of_states_microvolt_per_K": {"300 K": [554, 356, 164, 3], "600 K": [637, 439, 242, 59], "900 K": [688, 490, 292, 100]}, "seebeck_coefficient_by_axis_microvolt_per_K": {"best conducting": {"300 K": [609, 412, 221, 72], "600 K": [705, 507, 311, 133], "900 K": [752, 554, 356, 165]}, "second": {"300 K": [606, 408, 215, 63], "600 K": [684, 485, 288, 97], "900 K": [719, 521, 322, 123]}, "third": {"300 K": [612, 414, 219, 55], "600 K": [690, 491, 294, 111], "900 K": [740, 541, 344, 154]}}, "conductivity_over_relaxation_time_1e18_per_ohm_m_s": {"300 K": [0.012, 0.12, 1.2, 7.6], "600 K": [0.0078, 0.078, 0.76, 5.6], "900 K": [0.0053, 0.052, 0.51, 4.1]}, "conductivity_over_relaxation_time_by_axis_1e18_per_ohm_m_s": {"best conducting": {"300 K": [0.018, 0.18, 1.7, 12], "600 K": [0.012, 0.12, 1.1, 8.9], "900 K": [0.0084, 0.084, 0.82, 7.0]}, "second": {"300 K": [0.017, 0.17, 1.6, 9.8], "600 K": [0.01, 0.1, 0.96, 6.7], "900 K": [0.0063, 0.063, 0.61, 4.6]}, "third": {"300 K": [0.0026, 0.026, 0.26, 1.6], "600 K": [0.0016, 0.016, 0.16, 1.1], "900 K": [0.0011, 0.011, 0.11, 0.84]}}, "fermi_level_below_the_valence_band_top_eV": {"300 K": [-0.12, -0.06, 0.0, 0.11], "600 K": [-0.31, -0.19, -0.07, 0.07], "900 K": [-0.53, -0.35, -0.17, 0.03]}, "conductivity_mass_in_electron_masses": {"300 K": [2.3, 2.3, 2.4, 3.7], "600 K": [3.6, 3.6, 3.7, 5.0], "900 K": [5.4, 5.4, 5.5, 6.8]}, "seebeck_mass_in_electron_masses": {"300 K": [2.4, 2.4, 2.4, 2.3], "600 K": [2.4, 2.4, 2.4, 2.2], "900 K": [2.2, 2.2, 2.2, 2.0]}, "highest_power_factor_over_relaxation_time_1e10_W_per_m_K2_s": {"300 K": 6.1, "600 K": 9.4, "900 K": 9.9}, "doping_at_that_power_factor_per_cm3": {"300 K": 2e+20, "600 K": 4e+20, "900 K": 6e+20}, "seebeck_coefficient_at_that_power_factor_microvolt_per_K": {"300 K": 163, "600 K": 184, "900 K": 193}, "gap_of_these_bands_eV": 4.25}, "structure": {"cell": {"a": 7.19, "b": 6.946, "c": 13.769, "beta": 93.43}, "sites": [["Bi", "4e", 0.242, 0.1366, 0.0677], ["P", "4e", 0.234, 0.6859, 0.3637], ["P", "4e", 0.2939, 0.1023, 0.3235], ["P", "4e", 0.2943, 0.6079, 0.1588], ["O", "4e", 0.0869, 0.6113, 0.4273], ["O", "4e", 0.189, 0.5946, 0.8428], ["O", "4e", 0.1978, 0.5866, 0.2602], ["O", "4e", 0.207, 0.0343, 0.5886], ["O", "4e", 0.2162, 0.1786, 0.228], ["O", "4e", 0.2838, 0.2312, 0.4083], ["O", "4e", 0.2981, 0.6863, 0.6307], ["O", "4e", 0.4299, 0.6596, 0.4032], ["O", "4e", 0.4991, 0.5302, 0.1898]], "relaxed_in": "r²SCAN", "starting_structure": "a measured one from the Crystallography Open Database"}, "ground_state": {"method": "r²SCAN", "program": "dft", "energy_above_hull_meV_per_atom": 0, "magnetic_order": "none"}, "notes_on_the_results": {"notes": ["The bands have a gap of 4.25 eV, against a gap of 5.34 eV without spin–orbit coupling.", "The sums count the calculated bands' states within 1.2 eV of the band edges, with BoltzTraP2's limit on the Fermi function's argument (fd._FD_XMAX) set to 60. For the second set, our script finds the mean squared velocity at each energy in bins of 0.005 meV, on up to eight randomly shifted k-meshes.", "BoltzTraP2 interpolated the bands from 433 k-points that symmetry leaves distinct, and misses further points near the edges by about 1 meV. The crystal's lattice planes lie up to 13.7 Å apart, so each k-point near a band edge was put on a line of 16 across the zone, at right angles to those planes. As a check, the sums were repeated with lines of half as many, and with a Fourier series that is smoother from one line to the next, each time with other random shifts. That changes the given tables of Seebeck coefficients and conductivities by 4% or less, with a coefficient's size taken as at least 86 μV/K and at most 500.", "The remaining notes are on the crystal's structure and ground state.", "The ground state's band edges weren't searched for again with spin–orbit coupling, so its gap with that may be too wide.", "Without spin–orbit coupling, a wide gap in r²SCAN of an oxide of Bi is typically within about 10% of the measured edge of absorption."]}, "run_times": {"this_property": ["r²SCAN+SOC single point with band energies, 3 runs (52 atoms, 18 k-points): from 56 s (bands at 5 k-points) to 2.3 min (bands at 26 k-points) on 16 vCPUs, summing to 5.3 min.", "r²SCAN+SOC single point with band energies, 3 runs (52 atoms, 18 k-points): from 5.6 min to 37 min (both of those: bands at 116 k-points) on 16 vCPUs (Intel Xeon), summing to 55 min.", "BoltzTraP2, band interpolation and Boltzmann transport, 3 runs (52 atoms, 25 bands): from 17 s (221 irreducible k-points) to 25 s (433 irreducible k-points) on 4 vCPUs (Intel Xeon), summing to 65 s.", "Together these used 16 vCPU-hours."]}}